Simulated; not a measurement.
{"formula": "Ti2PdAu6", "space_group": "C2/m", "property": "magnetic ground state among collinear orders", "method": {"name": "r²SCAN", "program": "dft", "known_error": "On metals with no moment on V to Ni or in an f shell in our tests, it told rightly whether a magnet has a net moment or is an antiferromagnet in 4 of 7, gave moments to 7 of 18 that have no magnetic order, and made weak magnets' moments several times too large. Its competing phases and elements may have used any of our builds. Put on one zero, their energies agreed within 0.13 meV per atom in nine of ten, but about one magnetic run in fifty ended in another state."}, "notes": ["The moments are spins alone, and a site's is that within a sphere whose radius is about 0.4 of its atom's shortest bond.", "A label such as Au1 counts that element's sites, in the structure's order.", "The values with spin–orbit coupling rest on a further run, with no atom moved and the spins started along c. All the others leave it out.", "r²SCAN can give a metal moments that are too large, or that the real one lacks, and can choose the wrong order."], "caution": "Some of these results are doubtful; see the notes after them.", "structure": {"cell": {"a": 12.5, "b": 3.993, "c": 6.423, "beta": 109.75}, "sites": [["Ti", "4i", 0.4432, 0, 0.6679], ["Pd", "2a", 0, 0, 0], ["Au", "4i", 0.1051, 0, 0.6644], ["Au", "4i", 0.2187, 0, 0.3346], ["Au", "4i", 0.3418, 0, 0.0036]], "relaxed_in": "r²SCAN", "starting_structure": "a calculated one from the Alexandria database"}, "values": {"magnetic_order": "antiferromagnetic", "kind_of_order_is_decided_in_this_method": true, "net_moment_μB_per_formula_unit": 0.0, "site_moments_μB": {"Ti": [0.68, -0.68], "Au1": [0.03, -0.03]}, "with_spin_orbit": {"sizes_of_spin_moments_μB": {"Ti": 0.64}}, "without_it_on_the_same_k_points": {"sizes_of_spin_moments_μB": {"Ti": 0.67}}, "list_of_orders": [{"order": "the ground state's order (spins opposed in none of the Ti–Ti pairs at 2.96 Å, none at 3.99 Å, none at 4.02 Å, none at 4.97 Å and all at 4.99 Å)", "energy_meV_per_magnetic_atom": -3.9}, {"order": "spins opposed in none of the Ti–Ti pairs at 2.96 Å, all at 3.99 Å, all at 4.02 Å, all at 4.97 Å and half at 4.99 Å", "energy_meV_per_magnetic_atom": -1.1}, {"order": "parallel spins", "energy_meV_per_magnetic_atom": 0}, {"order": "spins opposed in none of the Ti–Ti pairs at 2.96 Å, all at 3.99 Å, none at 4.02 Å, all at 4.97 Å and half at 4.99 Å", "energy_meV_per_magnetic_atom": 0.9}, {"order": "spins opposed in all of the Ti–Ti pairs at 2.96 Å, none at 3.99 Å, all at 4.02 Å, all at 4.97 Å and all at 4.99 Å (0.3 μB on Ti)", "energy_meV_per_magnetic_atom": 90}]}, "ground_state": {"method": "r²SCAN", "program": "dft", "energy_above_hull_meV_per_atom": 52}, "notes_on_the_results": {"notes": ["By their coarse meshes of k-points, the list's energies can be several meV off.", "Spins are parallel out to 4.97 Å, and opposed in all of the Ti–Ti pairs at 4.99 Å and in none at 5.66 Å. The spins form alternating (010) layers, 2.0 Å apart.", "This is the lowest state found from 14 collinear starts. The list's distances and energies, per Ti, are from rougher runs with fewer k-points, on the structure relaxed from parallel spins. With the full k-points, and relaxed only where that promised a gain, this state lies 4.9 meV per Ti below parallel spins. Relaxing this order promised next to no gain, so its structure is the one to which the parallel start relaxed. The list leaves out further states, from +2.6 up."]}}